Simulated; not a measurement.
{"formula": "CeNF", "space_group": "R-3m", "property": "band gap", "method": {"name": "HSE06, without phonons or spin–orbit coupling, but for the values that name the coupling", "program": "dft", "known_error": "In our three tests on gaps that end in an empty f level, HSE06 without spin–orbit coupling lay 0 to 1.1 eV above the measured optical gap."}, "notes": ["HSE06's band edges were sought on its k-mesh, at points where the ground state's bands lie at or near their edges, and where its own levels pointed to a narrower gap. So a place that symmetry doesn't fix is usually taken from those bands, and is only rough.", "Coordinates of k are in the reciprocal axes of the conventional cell."], "caution": "The crystal's structure or ground state is in some doubt; see the notes after the results.", "values": {"band_gap_eV": 2.1, "gap_type": "indirect", "valence_top_at": "near k = (0.33, 0.34, 0.25)", "conduction_bottom_at": "Γ", "least_direct_gap_eV": 2.17, "least_direct_gap_at": "near k = (0.33, 0.34, 0.25)", "band_gap_with_spin_orbit_eV": 2.03}, "structure": {"cell": {"a": 3.888, "c": 19.833}, "sites": [["Ce", "6c", 0, 0, 0.239], ["N", "6c", 0, 0, 0.1243], ["F", "6c", 0, 0, 0.3696]], "relaxed_in": "r²SCAN", "starting_structure": "a calculated one from the Alexandria database"}, "ground_state": {"method": "r²SCAN", "program": "dft", "energy_above_hull_meV_per_atom": 17, "band_gap_eV": 1.14, "magnetic_order": "none"}, "notes_on_the_results": {"notes": ["The gap with spin–orbit coupling is HSE06's, less the 0.07 eV that the coupling takes from the gap in r²SCAN on this structure.", "The remaining notes are on the crystal's structure and ground state.", "The crystal lies 17 meV per atom above another structure of this formula, one from Alexandria in space group P4/nmm."]}, "run_times": {"this_property": ["HSE06 single point with band energies (6 atoms, 196 k-points, bands at 3 k-points): 77 s on 16 vCPUs (Intel Xeon).", "r²SCAN+SOC single point with band energies (6 atoms, 108 k-points, with a search for the band edges over many further k-points): 8 s on 16 vCPUs (Intel Xeon).", "Together these used 23 vCPU-minutes.", "Of these, the runs added for a study of the band edges with spin–orbit coupling (methods run: r²SCAN+SOC) used 2.1 vCPU-minutes.", "A calculation may also rest on runs that weren't added for it."]}}